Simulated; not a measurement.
{"formula": "Pb(NH3)2F2", "space_group": "C2/m", "property": "band gap", "method": {"name": "HSE06, without phonons or spin–orbit coupling, but for the values that name the coupling", "program": "dft", "known_error": "In our tests on ten halides of Tl or Pb, HSE06 without spin–orbit coupling missed the measured gap by 0.3 eV on average, either way."}, "notes": ["HSE06's band edges were sought on its k-mesh, at points where the ground state's bands lie at or near their edges, and where its own levels pointed to a narrower gap. So a place that symmetry doesn't fix is usually taken from those bands, and is only rough.", "The change that spin–orbit coupling makes to the gap is from HSE06 made self-consistent with it.", "In our tests on five halides of Tl or Pb, HSE06's gap with the coupling was 0.4 to 1.0 eV narrower than the measured one.", "Coordinates of k are in the reciprocal axes of the conventional cell."], "structure": {"cell": {"a": 8.75, "b": 7.473, "c": 3.755, "beta": 103.48}, "sites": [["Pb", "2a", 0, 0, 0], ["N", "4i", 0.3141, 0, 0.0881], ["H", "4i", 0.3328, 0, 0.831], ["H", "8j", 0.1286, 0.3905, 0.781], ["F", "4h", 0, 0.2116, 0.5]], "relaxed_in": "r²SCAN+rVV10", "starting_structure": "a calculated one from the Alexandria database"}, "values": {"band_gap_eV": 4.32, "gap_type": "indirect", "valence_top_at": "near k = (0.44, 0, 0.38)", "conduction_bottom_at": "zone-boundary point k = (0.5, 0.5, 0)", "least_direct_gap_eV": 4.78, "least_direct_gap_at": "zone-boundary point k = (0.5, 0.5, 0)", "band_gap_with_spin_orbit_eV": 4.03, "least_direct_gap_with_spin_orbit_eV": 4.5}, "ground_state": {"method": "r²SCAN+rVV10", "program": "dft", "energy_above_hull_meV_per_atom": 32, "band_gap_eV": 3.42, "band_gap_with_spin_orbit_eV": 3.15, "magnetic_order": "none"}, "run_times": {"this_property": ["HSE06 single point with band energies, 2 runs (11 atoms): 8 s (45 k-points, bands at 5 k-points) and 9 s (36 k-points, bands at 3 k-points) on 16 vCPUs (Intel Xeon).", "HSE06+SOC single point with band energies (11 atoms, 36 k-points, bands at 3 k-points): 42 s on 16 vCPUs (Intel Xeon).", "Together these used 16 vCPU-minutes."]}}